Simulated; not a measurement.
{"formula": "KRhCdH6", "space_group": "P312", "property": "orbital make-up of the electronic states", "method": {"name": "r²SCAN, with Löwdin's projections of the states", "program": "our DFT code", "known_error": "In our tests on 61 crystals, our DFT code and VASP agreed within 0.05 eV on a centre and 1 point on a share nine times in ten, but another choice of orbitals often changes a share by 10 to 60% of itself, and typically moves a centre by 0.1 eV, or by 0.3 for an early metal's d and 0.7 for a metal's p."}, "notes": ["Our DFT code projects the states on free atoms' orbitals, made orthogonal by Löwdin's method, and our own script averages over energy, so counts and shares are approximate.", "A shell's centre is the mean energy of the middle 80% of its filled states, over all its element's atoms, and its marks are the means around their 10% and 90% points. Its count includes its share of the bonds, so a formally empty shell has one too.", "In our tests against measurement (in arXiv:1505.05245 and arXiv:2007.11150), r²SCAN put the d states of Zn and Cd 1.6 to 3.2 eV too high.", "Energies are from the valence-band top, and states are counted down to −12 eV, or −17 for K 3p and Cd 4d. A shell may have gaps between its marks, so its centre is a mean and needn't be a level. Weight in a distant band can pull a mark far out, and the centre too.", "The shares of the highest filled and the lowest empty state are means over any states that are degenerate with them. Those within 0.3 eV can differ, since a flatter band nearby can outweigh that state.", "The remaining notes are on the crystal's structure and ground state.", "The gap in r²SCAN is typically 20 to 30% too narrow, by our tests."], "caution": "Some of these results are doubtful; see the notes after them.", "values": {"filled_shells": {"K 3p": {"electrons_per_atom": 6.0, "centre_eV": -13.05, "lower_mark_eV": -13.1, "upper_mark_eV": -13.0}, "Rh 4d": {"electrons_per_atom": 8.4, "centre_eV": -1.64, "lower_mark_eV": -4.3, "upper_mark_eV": -0.5}, "Cd 4d": {"electrons_per_atom": 10.0, "centre_eV": -7.35, "lower_mark_eV": -7.6, "upper_mark_eV": -6.5}, "H 1s": {"electrons_per_atom": 1.3, "centre_eV": -2.75, "lower_mark_eV": -5.8, "upper_mark_eV": -0.7}}, "shares_within_0.3_eV_of_the_valence_band_top_percent": {"H 1s": 76, "Rh 4d": 16, "Cd 4d": 4, "the rest": 4}, "shares_within_0.3_eV_of_the_conduction_band_bottom_percent": {"H 1s": 29, "Rh 4d": 24, "the rest": 47}, "shares_of_the_highest_filled_state_percent": {"H 1s": 89, "Cd 4d": 5, "Rh 4d": 2, "the rest": 4}, "shares_of_the_lowest_empty_state_percent": {"H 1s": 32, "Rh 4d": 24, "the rest": 44}}, "structure": {"cell": {"a": 4.881, "c": 5.711}, "sites": [["K", "1a", 0, 0, 0], ["Rh", "1d", "1/3", "2/3", 0.5], ["Cd", "1f", "2/3", "1/3", 0.5], ["H", "6l", 0.0697, 0.3983, 0.3211]], "relaxed_in": "r²SCAN", "starting_structure": "a calculated one from the Alexandria database"}, "ground_state": {"method": "r²SCAN", "program": "our DFT code", "energy_above_hull_meV_per_atom": 0, "magnetic_order": "none"}, "notes_on_the_results": {"notes": ["The highest energy at which K 3p holds most of the states is −12.98 eV, and the next band begins 5.25 eV above that.", "The rest of the states lies in shells that aren't named, such as most elements' outer s, or in no orbital, as between the atoms. At the conduction-band bottom it is so large that the named shells are a poor description. Most metals' empty p shells aren't projected on, so their neighbours' counts and shares take in part of that weight."]}, "run_times": {"this_property": ["Our DFT code, r²SCAN single point with density of states (9 atoms, 180 k-points, 1,690-point k-mesh for the density of states): 5 s on 16 vCPUs (AMD EPYC)."]}}